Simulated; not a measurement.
{"step": "Si2H6* → 2 SiH3*", "covered_by": "CH2CHCH2*, 7 in the cell, or 6.3 a nm²", "face": "CoSi₂(111)", "about": "Part of a network of reactions for the thermal atomic layer deposition of CoSi2 on itself. The slab was cut from the crystal at rev-vdW-DF2's lattice (a = 5.349 Å), and is 10.7 Å thick, with its lowest 50% of atoms held and Si outermost. In rev-vdW-DF2 it had the lowest surface energy of 18 endings of 9 low-index faces that aren't polar, each in its smallest cell, at chemical potentials midway between those of the film's equilibria with its two neighbouring solids. In rev-vdW-DF2's tests of this slab with Cl, CO and an adatom, a finer k-mesh than the energies' moved an energy of adsorption by up to 0.02 eV (1.6%), a wider cell (where the site was the same) by 0.01 eV (1.2%), and more held layers by 0.09 eV (7.5%), where the percentages are of those energies' mean size.", "method": "Plane-wave PAW DFT in our DFT code. rev-vdW-DF2 made the structures and vibrations, from starts that learned potentials proposed, and r²SCAN+rVV10, optB88-vdW and RPBE are single points on those structures. optB88-vdW is close kin to rev-vdW-DF2, so their agreement shows little. RPBE has no dispersion, so it binds large fragments too weakly, to the slab and to each other. A star marks what is adsorbed. Energies are electronic, with no zero-point energy unless they say so. PET-MAD ran with D3 dispersion. The slab is Co36Si72, with its lowest 54 atoms held, in a cell of 1.12 nm² by 30 Å, with a dipole correction. Its k-mesh is 2×2 shifted for structures and 3×3 shifted for energies, which are extrapolated from a Gaussian smearing of 0.2 eV. Each energy had a search for lower electronic states. rev-vdW-DF2's also tested for a magnet, and the other methods have spin only where it found one. In a bond or a structure the slab's atoms are marked (s) and the layer's (l), and z is from the slab's highest atom under the layer alone. Atoms count as bonded within 1.22 times the sum of their covalent radii plus 0.1 Å, and hollows of different stacking aren't told apart. Wavenumbers are with the slab held still, so by the reduced mass the stretch of a bond to one of its atoms is too low, by up to about half where that atom is much the lighter. The layer is held still too, so the stretch of a heavy atom's bond to one of its light atoms can be several times too low. The layer's copies are spectators, and whatever the equation names is added to them. Every structure has that same count, which stay whole on the slab but are arranged anew, and its energy is taken against the layer alone, as its own search arranged it, which needn't be the lowest way. What is added can squeeze the spectators into the rest of a small cell, which can cost more than on a wide face at this coverage. Only a metal atom that is added, bare or in a complex, may bond to spectators, and not if one of its ligands is their like. Any other bond to one counts as another species, and so as another step. Whether such a layer would form, or last at a process's temperature, isn't tested here. Each reactant and product is at its lowest found, in a cell of its own with the whole layer. But Si2H6* was sought by landing the free molecule, so a lower form may lie behind a barrier. A path may pass through such a form, and the values still count from the given one.", "the_layer_alone_in_rev-vdW-DF2": {"copies_by_their_bonds": {"C to 1 Si": 5, "C to 1 Co; C to 1 Si (×2)": 2}, "it_rebuilds_the_face": "It moves atoms of the slab by up to about 0.9 Å."}, "search": "The learned potential PET-MAD began 36 scans and 80 guesses with the bonds half made, tried tops in 64 further arrangements of the spectators, and refined the lowest. DFT tried 1 of its lowest paths, and a lower one may exist. Moves between sites, of the spectators too, are taken to be faster than the step.", "known_errors": ["Against 15 barriers of small molecules on Ru, Rh, Ir and NiAl, derived from measurements (three are those of functionals that match molecular beams, one of them RPBE), the mean absolute error was 0.41 eV (46% of the mean size) in rev-vdW-DF2, 0.50 (55%) in r²SCAN+rVV10, 0.35 (39%) in optB88-vdW and 0.16 (18%) in RPBE. On average rev-vdW-DF2 put the 7 from the gas 0.56 eV (77%) too low, the 5 splittings on the surface 0.29 eV (31%) too low and the 3 recombinations 0.28 eV (22%) too high. In rev-vdW-DF2, 29 differences between them of over 0.2 eV (0.87 on average) were 58% off, and 86% had the right sign. So rev-vdW-DF2 missed our pass mark (0.2 eV and 25%, with differences under 50% off and 85% right in sign). RPBE met it. Trends between faces are barely tested. No measured case had a halogen, a precursor or a large ligand, or was on Mo or a silicide.", "That check is of clean faces. Among spectators only two values were checked, water's binding among O on Ru and CO's barrier to burning among O on Rh (with 0.44 of a layer, against the measured 0.5), and the mean absolute error was 0.18 eV (20% of the mean size) in rev-vdW-DF2, 0.33 (37%) in r²SCAN+rVV10, 0.18 (21%) in optB88-vdW and 0.27 (30%) in RPBE. These are too few for a pass.", "A lower arrangement may exist. A fragment that is no step's reactant has seldom had such a start.", "Of 161 random states and tops on covered faces, a search twice as long from another seed found one lower by over 0.1 eV for 29 (18%), by 1.12 eV at most, and only a higher one for 25. It found one for 1 of the 2 that had none.", "In 14 random cases with no spin in the narrower cells, VASP's r²SCAN+rVV10 gave the saddles' heights over their two ends within 0.008 eV of this program's on average (1.0% of their mean size), and 0.04 eV at worst."], "outcome": "On the lowest proposed path DFT found no saddle, and its products relaxed straight back to the reactants. The path may rise further, so the barrier is a lower bound for it. The top is no stationary point: DFT relaxed it with its reacting coordinates held where PET-MAD's path was highest, and with springs on any other bond within the adsorbate that was about to part.", "top_above_the_reactants_eV": {"covered": {"rev-vdW-DF2": 2.88, "r²SCAN+rVV10": 2.91, "optB88-vdW": 2.85, "RPBE": 2.93, "range": "0.08 eV, 3% of their mean size (0.06 eV without RPBE)"}, "clean": {"rev-vdW-DF2": 0.75, "r²SCAN+rVV10": 0.72, "optB88-vdW": 0.87, "RPBE": 0.98}}, "top_above_the_free_molecule_eV": {"covered": {"rev-vdW-DF2": 2.51, "r²SCAN+rVV10": 2.56, "optB88-vdW": 2.34, "RPBE": 3.12, "range": "0.78 eV, 30% of their mean size (0.22 eV without RPBE)", "signs": "agree"}, "clean": {"rev-vdW-DF2": 0.4, "r²SCAN+rVV10": 0.39, "optB88-vdW": 0.44, "RPBE": 1.17}}, "top_above_the_products_eV": {"covered": {"rev-vdW-DF2": 1.95, "r²SCAN+rVV10": 1.99, "optB88-vdW": 2.09, "RPBE": 1.37, "range": "0.72 eV, 39% of their mean size (0.14 eV without RPBE)"}, "clean": {"rev-vdW-DF2": 2.27, "r²SCAN+rVV10": 2.54, "optB88-vdW": 2.19, "RPBE": 2.21}}, "reaction_energy_eV": {"covered": {"rev-vdW-DF2": 0.93, "r²SCAN+rVV10": 0.92, "optB88-vdW": 0.76, "RPBE": 1.56, "range": "0.80 eV, 77% of their mean size (0.17 eV without RPBE)", "signs": "agree"}, "clean": {"rev-vdW-DF2": -1.53, "r²SCAN+rVV10": -1.82, "optB88-vdW": -1.32, "RPBE": -1.23}}, "rates": {"about": "By transition-state theory, at kT/h over the highest in free energy of the top and the two sides, with no tunnelling, diffusion or count of equivalent paths. Where two fragments meet, a constant is per site, and is to be multiplied by both coverages. The adsorbate's atoms vibrate harmonically on a rigid slab, with imaginary modes and those under 50 cm⁻¹ raised to that, which understates the entropy of what is loosely bound. They leave out the layer's own vibrations and the entropy of its arrangements.", "°C": [200, 300, 400], "forward": {"rev-vdW-DF2_zero_point_change_to_the_top_eV": -0.11, "rev-vdW-DF2_prefactor_over_the_top_at_300_°C_per_s": "5.5e+13", "log10_rate_constant_per_s": {"rev-vdW-DF2": [-15.8, -10.6, -6.8], "r²SCAN+rVV10": [-16.2, -10.8, -7.1], "optB88-vdW": [-15.6, -10.3, -6.7], "RPBE": [-16.4, -11.0, -7.2], "range": [0.8, 0.7, 0.5], "range_without_RPBE": [0.6, 0.5, 0.4]}}, "backward": {"rev-vdW-DF2_zero_point_change_to_the_top_eV": -0.2, "rev-vdW-DF2_prefactor_over_the_top_at_300_°C_per_s": "8.1e+16", "log10_rate_constant_per_s": {"rev-vdW-DF2": [-1.9, 1.6, 4.0], "r²SCAN+rVV10": [-2.4, 1.2, 3.7], "optB88-vdW": [-3.5, 0.3, 2.9], "RPBE": [4.2, 6.7, 8.4], "range": [7.7, 6.4, 5.5], "range_without_RPBE": [1.6, 1.3, 1.1]}}, "from_the_gas": {"about": "Of an ideal gas that is trapped at every collision, and then either leaves or takes this step, on 15 sites a nm². It assumes a free way to where the path begins, which may be a ready hole in the layer, so the real chance may be orders of magnitude lower.", "collisions_per_site_and_s_at_10_Pa": [10000.0, 9300.0, 8600.0], "log10_chance_per_collision_if_the_way_in_is_free": {"rev-vdW-DF2": [-27.2, -22.4, -19.0], "r²SCAN+rVV10": [-27.7, -22.9, -19.4], "optB88-vdW": [-25.4, -20.9, -17.7], "RPBE": [-33.7, -27.8, -23.6], "range": [8.3, 6.9, 5.9], "range_without_RPBE": [2.3, 2.0, 1.7]}}}, "in_rev-vdW-DF2": {"apart": {"Si2H6*": "it lies clear of the slab", "SiH3*": "Si to 1 Si"}, "along_the_path": {"before": {"eV_against_the_top_on_the_structures_mesh": -2.87, "parting_Si1–Si5_Å": 2.35, "bonded": "it lies clear of the slab"}, "top": {"eV_against_the_top_on_the_structures_mesh": 0.0, "parting_Si1–Si5_Å": 4.22, "bonded": "it lies clear of the slab"}}, "at_the_top": {"bonds_to_the_slab_Å": "none, and the nearest contact is 4.66 Å", "own_bonds_Å": {"Si1–H2": 1.49, "Si1–H3": 1.49, "Si1–H4": 1.49, "Si5–H6": 1.49, "Si5–H7": 1.49, "Si5–H8": 1.49}, "bader_charge_e": 0.02, "bader_charges_e": {"Si1": 1.94, "H2": -0.64, "H3": -0.65, "H4": -0.65, "Si5": 1.94, "H6": -0.65, "H7": -0.65, "H8": -0.64}, "work_function_eV": {"the_layer_alone": 4.17, "with_it": 4.24}, "moment_of_the_cell_μB": 0.0, "wavenumbers_cm-1": "148i 29 48 54 69 71 99 115 187 204 227 254 626 724 892 901 904 910 2126 2129 2168 2170 2185 2203", "to_the_nearest_spectators_Å": ["H2–H(l) 2.25", "H8–H(l) 2.55", "H2–C(l) 2.78"], "structure_Å": "Si1 0.00 0.00 5.29; H2 0.84 0.40 4.13; H3 -0.97 -1.08 4.92; H4 0.83 -0.40 6.46; Si5 -2.19 3.54 5.97; H6 -1.43 4.48 6.84; H7 -3.48 3.13 6.61; H8 -2.42 4.12 4.61; H(l) 1.20 -0.70 2.21; H(l) -4.56 5.29 3.89; C(l) 3.21 1.21 2.92"}}, "notes": ["The two faces' tops are bound in unlike ways, so their difference includes a change of path.", "In RPBE the reactant lies above the free molecule at this structure, so barriers and rates from that state mean little there."], "notes_on_the_results": {"doubts": ["Si2H6*, with the layer, moves an atom of the slab by about 0.92 Å, so it doesn't simply lie on the face as that was cut.", "SiH3*, with the layer, moves an atom of the slab by about 0.93 Å, so it doesn't simply lie on the face as that was cut.", "The top, with the layer, moves an atom of the slab by about 0.92 Å, so it doesn't simply lie on the face as that was cut."]}, "run_times": ["a search for a fragment's layers with the learned potential PET-MAD (196 atoms): 9,457 s on 16 vCPUs (AMD EPYC).", "anneals by molecular dynamics, and relaxations with a learned potential, and not DFT (164 atoms): 122 s on one shared H100.", "relaxations with a learned potential, and not DFT (164 atoms): 2 s on one shared H100.", "rev-vdW-DF2 relaxation of a slab in our DFT code, 5 runs (164 atoms): 166 to 236 s each on 16 vCPUs (AMD EPYC).", "rev-vdW-DF2 single point on a slab in our DFT code, with a search for lower electronic states, 3 runs (164 to 172 atoms): 62 to 646 s each on 16 vCPUs (AMD EPYC).", "a search for a fragment's poses with the learned potential PET-MAD (116 atoms): 354 s on 16 vCPUs (AMD EPYC).", "a search for a step's saddles with the learned potential PET-MAD, 2 runs (116 to 172 atoms): 2,392 to 9,787 s each on 16 vCPUs (AMD EPYC, Intel Xeon).", "a search for a fragment's poses among spectators with the learned potential PET-MAD (172 atoms): 1,962 s on 16 vCPUs (AMD EPYC).", "rev-vdW-DF2 search for a saddle and its ends in our DFT code, with the learned potential PET-MAD choosing the steps, 2 runs (172 atoms): 1,117 to 4,277 s each on 16 vCPUs (Intel Xeon).", "r²SCAN+rVV10 single point on a slab in our DFT code, with a search for lower electronic states (164 atoms): 289 s on 16 vCPUs (AMD EPYC).", "optB88-vdW single point on a slab in our DFT code, with a search for lower electronic states (164 atoms): 96 s on 16 vCPUs (AMD EPYC).", "RPBE single point on a slab in our DFT code, with a search for lower electronic states (164 atoms): 72 s on 16 vCPUs (AMD EPYC).", "r²SCAN+rVV10 single point on a slab in our DFT code, with a search for lower electronic states, 2 runs (172 atoms): 549 to 750 s each on 32 vCPUs (Intel Xeon).", "optB88-vdW single point on a slab in our DFT code, with a search for lower electronic states, 2 runs (172 atoms): 617 to 630 s each on 32 vCPUs (Intel Xeon).", "RPBE single point on a slab in our DFT code, with a search for lower electronic states, 2 runs (172 atoms): 156 to 291 s each on 32 vCPUs (AMD EPYC, Intel Xeon).", "rev-vdW-DF2 force constants of an adsorbate by finite differences in our DFT code, 4 runs (172 atoms): 343 to 983 s each on 16 vCPUs (AMD EPYC, Intel Xeon).", "rev-vdW-DF2 single point on a slab in our DFT code, with a search for lower electronic states (172 atoms): 289 s on 32 vCPUs (AMD EPYC)."]}